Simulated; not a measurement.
{"formula": "Mg3Ni4In2", "space_group": "P-3m1", "property": "orbital make-up of the electronic states", "method": {"name": "r²SCAN, with Löwdin's projections of the states", "program": "our DFT code", "known_error": "In our tests on 61 crystals, our DFT code and VASP agreed within 0.05 eV on a centre and 1 point on a share nine times in ten, but another choice of orbitals often changes a share by 10 to 60% of itself, and typically moves a centre by 0.1 eV, or by 0.3 for an early metal's d and 0.7 for a metal's p."}, "notes": ["Our DFT code projects the states on free atoms' orbitals, made orthogonal by Löwdin's method, and our own script averages over energy, so counts and shares are approximate.", "A shell's centre is the mean energy of the middle 80% of its filled states, over all its element's atoms, and its marks are the means around their 10% and 90% points. Its count includes its share of the bonds, so a formally empty shell has one too.", "Energies are from the Fermi level, and states are counted down to −12 eV, or −17 for In 5s and In 5p. A shell may have gaps between its marks, so its centre is a mean and needn't be a level. Weight in a distant band can pull a mark far out, and the centre too.", "Densities of states are of both spins, and are converged to about 5%, except beside narrow peaks and in dips. Those at the Fermi level are averaged over about 0.1 eV, so beside a steep edge they take in its tail.", "The rest of the states lies in shells that aren't named, such as most elements' outer s, or in no orbital, as between the atoms. Most metals' empty p shells aren't projected on, so their neighbours' counts and shares take in part of that weight.", "These states are calculated without spin–orbit coupling, which would split In 5p."], "values": {"filled_shells": {"Ni 3d": {"electrons_per_atom": 9.1, "centre_eV": -1.61, "lower_mark_eV": -2.7, "upper_mark_eV": -0.7}, "In 5s": {"electrons_per_atom": 1.4, "centre_eV": -6.47, "lower_mark_eV": -8.5, "upper_mark_eV": -2.8}, "In 5p": {"electrons_per_atom": 3.1, "centre_eV": -3.35, "lower_mark_eV": -5.9, "upper_mark_eV": -0.9}}, "states_at_the_fermi_level_per_eV_per_atom": 0.53, "mean_states_per_eV_per_atom_in_ranges_from_the_fermi_level": {"−1.5 to 0 eV": 1.4, "−0.3 to 0 eV": 0.68, "0 to 0.3 eV": 0.46, "0 to 1.5 eV": 0.32}, "shares_at_the_fermi_level_percent": {"Ni 3d": 59, "In 5p": 21, "In 5s": 3, "the rest": 16}, "states_at_the_fermi_level_per_eV_per_atom_of_its_element": {"Ni 3d": 0.71, "In 5s": 0.075, "In 5p": 0.5}}, "structure": {"cell": {"a": 4.349, "c": 8.178}, "sites": [["Mg", "1a", 0, 0, 0], ["Mg", "2d", "1/3", "2/3", 0.4222], ["Ni", "2c", 0, 0, 0.3394], ["Ni", "2d", "1/3", "2/3", 0.1055], ["In", "2d", "1/3", "2/3", 0.7868]], "relaxed_in": "r²SCAN", "starting_structure": "a calculated one from the Alexandria database"}, "ground_state": {"method": "r²SCAN", "program": "our DFT code", "energy_above_hull_meV_per_atom": 52, "magnetic_order": "none"}, "notes_on_the_results": {"notes": ["Within 1.5 eV of the Fermi level the density of states, per eV and atom and averaged over about 0.1 eV, is highest (3.14) at −1.35 eV. It stays above half of that from −2.23 to −1.02 eV, which reaches beyond those 1.5 eV. Within 1.5 eV of the Fermi level it is lowest (0.19) at the upper end of that range."]}, "run_times": {"this_property": ["Our DFT code, r²SCAN single point with density of states (9 atoms, 500 k-points, 2,312-point k-mesh for the density of states): 15 s on 16 vCPUs (AMD EPYC)."]}}